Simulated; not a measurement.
{"material": "amorphous Si₈₁H₇N₇C₅ at 2.258 g/cm³", "nominal_atomic_percent": {"C": 5.0, "H": 7.0, "N": 7.0, "Si": 81.0}, "how_its_cells_were_made": "Learned potentials (NEPs) cooled 6 melts of about 105 atoms (starting temperature 2300 to 2800 K) at 5.2 to 24 K/ps, at the stated density. Of several coolings of each, the amorphous one of lowest energy was annealed by the learned potential PET-MAD. The amorphous ones were 3 from NEP89 and 3 from the NEP fitted to PBEsol. VASP, in r²SCAN+rVV10 without spin, then relaxed each glass's atoms at 0 K. Springs hindered gas molecules from forming while it was hot. The density is an input. So fast a quench leaves far more dangling bonds than a real film has, and the composition may really crystallise or unmix.", "cells": 6, "density": {"method": "It's an input.", "g_per_cm3": 2.26}, "pressure": {"method": "The static pressure at that density, in r²SCAN+rVV10 by our DFT code.", "known_error": "It was within 1.5 GPa of VASP's in 19 films. It depends on the quench, and isn't a prediction of a deposited film's stress.", "gpa": -1.2}, "thermal_conductivity": {"method": "Calculated by the harmonic theory of Allen and Feldman, in r²SCAN+rVV10 without spin, by our plane-wave PAW DFT code. That relaxed each cell's atoms again at its volume, to 0.003 eV/Å, and found its force constants by perturbation theory, at 500 eV and the k-point (¼, ¼, ¼). They were interpolated to 4×4×4 wavevectors, with the long-ranged forces of the Born charges. Those forces are left out in cells 1, 2, 4, 5 and 6, where the filled and empty levels at that k-point, which may be a defect's, lie within 0.5 eV, and the levels there are smeared by 0.05 eV. A mode's diffusivity sums its couplings to the others by the heat flux, and we gave that sum's delta function a Gaussian's standard deviation of 1.1 to 1.2 meV, which is four spacings of the lower half of the modes. The modes have Bose–Einstein statistics, and the structure is frozen at every temperature. Anharmonicity, the long free paths of sound waves, any electrons' heat and a film's interfaces are left out.", "known_error": "It failed its check, and can read far too low. For 17 films of silicon nitride, silicon and carbon at room temperature, it gave a median 0.7 of the measured value, and 0.4 to 1.0 for eight in ten. It told them apart no better than one constant does. Hydrogenated silicon came out at a third of the measured value, and a bulk diamond-like carbon at under a tenth. Three carbon films read 0.8 to 1.5 at room temperature, and 0.4 to 0.9 at 100 K.", "numerical_tests": "In tests on ten networks' cells, more k-points moved the value at 300 K by 1% or less, and the Born charges' forces by up to 3%. Twice the atoms raised silicon's by 11%. VASP's force constants, with our own sum, agreed within about 1% in one cell.", "cautions": ["Some of these results are doubtful; see the notes after them."], "at_300_k_w_per_m_k": 0.682, "its_standard_error_over_the_cells": 0.008, "by_cell_at_300_k_w_per_m_k": {"1": 0.655, "2": 0.666, "3": 0.675, "4": 0.688, "5": 0.694, "6": 0.711}, "thermal_diffusivity_at_300_k_mm2_per_s": 0.401, "by_temperature_w_per_m_k": {"100 K": 0.403, "150 K": 0.533, "200 K": 0.609, "250 K": 0.654, "300 K": 0.682, "400 K": 0.713, "500 K": 0.729, "600 K": 0.738}, "notes_on_the_results": {"cautions": ["In cells 3 and 4, halving or doubling the Gaussian changes the value at 300 K by 10 to 11%.", "In every cell, halving or doubling the Gaussian changes the value at 100 K by 14 to 19%."]}}, "minimum_thermal_conductivity": {"method": "Cahill and Pohl's formula, for comparison, with the speeds of sound from Voigt's averages of VASP's r²SCAN+rVV10 elastic constants. For those a learned potential proposed how the ions follow a strain.", "known_error": "For 17 films, the value at 300 K was a median 0.75 of the measured one, and 0.55 to 1.5 for eight in ten. It told them apart no better than one constant does.", "longitudinal_and_transverse_speeds_km_per_s": [7.63, 4.5], "at_300_k_w_per_m_k": 1.1, "at_high_temperature_w_per_m_k": 1.3}, "thermodynamics": {"method": "Our harmonic sums over the same r²SCAN+rVV10 modes of our DFT code, at constant volume.", "known_error": "They weren't checked against measurements. They leave out anharmonicity, expansion, the glass transition and the configurational entropy.", "heat_capacity_j_per_g_k": {"100 K": 0.285, "150 K": 0.457, "200 K": 0.589, "250 K": 0.684, "300 K": 0.753, "400 K": 0.84, "500 K": 0.89, "600 K": 0.922}, "vibrational_entropy_at_300_k_j_per_k_and_mole_of_atoms": 17.8, "zero_point_energy_mev_per_atom": 77.9}, "vibrations": {"method": "Our sums over the same harmonic r²SCAN+rVV10 modes and Allen–Feldman diffusivities of our DFT code, with the cells pooled. A participation ratio is 1 where all atoms share a mode's energy equally.", "known_error": "They weren't checked against measurements. In four cells of various glasses, VASP's wavenumbers agreed within about 5 cm⁻¹ (root mean square). So small a cell describes the lowest band poorly, and overstates a localised mode's participation ratio.", "columns": ["per cent of the modes", "their mean diffusivity in mm²/s", "per cent of the conductivity at 300 K", "their mean participation ratio at Γ", "per cent of the infrared intensity at Γ, by the Born charges of cell 3"], "by_wavenumber_per_cm": {"0 to 200": [25.8, 0.701, 59.2, 0.48, 1.8], "200 to 400": [30.3, 0.389, 33.8, 0.43, 7.9], "400 to 600": [29.2, 0.1, 6.8, 0.25, 9.3], "600 to 800": [7.5, 0.015, 0.2, 0.04, 36.2], "800 to 1000": [4.2, 0.011, 0.0, 0.04, 36.4], "1000 to 1200": [0.4, 0.001, 0.0, 0.02, 1.4], "1200 to 1400": [0.2, 0.0, 0.0, 0.02, 0.0], "1400 to 1600": [0.1, 0.0, 0.0, 0.02, 0.0], "1600 to 1800": [0.1, 0.0, 0.0, 0.02, 0.0], "1800 to 2000": [0.1, 0.0, 0.0, 0.01, 0.0], "2000 to 2200": [1.9, 0.002, 0.0, 0.01, 6.9], "2200 to 2400": [0.1, 0.0, 0.0, 0.01, 0.0], "2800 to 3000": [0.2, 0.0, 0.0, 0.01, 0.0], "3000 to 3200": [0.1, 0.0, 0.0, 0.01, 0.0], "3400 to 3600": [0.1, 0.0, 0.0, 0.01, 0.0]}}, "run_times": ["r²SCAN+rVV10 relaxation, perturbation theory and Allen–Feldman sums in our DFT code, 5 runs (102 to 108 atoms): 621 to 1,765 s each on 16 vCPUs (AMD EPYC).", "r²SCAN+rVV10 relaxation, perturbation theory with a field and Allen–Feldman sums in our DFT code (105 atoms): 1,695 s on 16 vCPUs (AMD EPYC)."]}